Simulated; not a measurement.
{"formula": "CoPdGe4", "space_group": "R-3m", "property": "relaxed structure and formation energy", "method": {"name": "r²SCAN", "program": "dft", "known_error": "On alloys and other crystals with few anions or none in our tests, it missed measured formation enthalpies by 0.05 eV per atom and volumes by 1.5% on average. Its competing phases and elements may have used any of our builds. Put on one zero, their energies agreed within 0.13 meV per atom in nine of ten, but about one magnetic run in fifty ended in another state."}, "notes": ["The hull is built from a list of measured and predicted phases of these elements, in the same method. Most of those were relaxed by a learned potential and then loosely by DFT, which in a few left the potential's cell as it was.", "In our tests the cohesive energies of 22 transition metals missed by 0.4 eV per atom on average, and a compound carries its elements' errors in proportion.", "The states at the Fermi level are averaged over about 0.1 eV.", "A label such as Ge1 counts that element's sites, in the structure's order.", "Our list of phases has no other structure of this formula, so none was compared.", "r²SCAN puts the magnetic metals Cr, Fe and Co too low in energy beside many of their compounds, so one that has been made can seem unstable, most of all where that element is among its competing phases. In our tests, the formation energies of CoSb, Co₂P, Zr₂Co, HfCo₂, FeGe, FeSi and Cr₃Si lay about 0.1 to 0.2 eV per atom above measured ones, but those of Pt's alloys with Cr or Fe (CrPt₃, FePt, FePt₃ and Fe₃Pt) lay about as far below."], "values": {"formation_energy_eV_per_atom": -0.073, "energy_above_hull_meV_per_atom": 101, "cohesive_energy_eV_per_atom": 4.13, "band_gap_eV": 0.0, "states_at_fermi_level_per_eV_per_atom": 0.31, "unenhanced_sommerfeld_coefficient_mJ_per_K2_per_mol_of_atoms": 0.74, "density_g_per_cm3": 7.75, "volume_Å3_per_atom": 16.29, "magnetic_order": "none", "dimensions_of_bonding": 3, "is_polar": false, "nearest_neighbours_Å": {"Co–Ge": 2.4, "Pd–Ge": 2.58}, "neighbours": {"Co": "8 Ge (2 at 2.40 and 6 at 2.45 Å) [cube]", "Pd": "8 Ge (6 at 2.58 and 2 at 2.72 Å)", "Ge1": "1 Co at 2.40 Å, 3 Pd at 2.58 Å and 3 Ge at 2.77 Å", "Ge2": "3 Co at 2.45 Å, 1 Pd at 2.72 Å and 6 Ge (3 at 2.77 and 3 at 2.86 Å)"}, "shortest_distances_of_other_pairs_Å": {"Co–Co": 3.98, "Pd–Pd": 3.98}, "lowest_mixture_of_other_formulas": [{"formula": "CoGe", "space_group": "Pnma", "share_of_atoms": 0.333, "formation_energy_eV_per_atom": -0.104, "structure_is_by_analogy": true}, {"formula": "PdGe", "space_group": "Pnma", "share_of_atoms": 0.333, "formation_energy_eV_per_atom": -0.418, "structure_is_from": "the Materials Project"}, {"formula": "Ge", "share_of_atoms": 0.333}], "energy_above_that_mixture_meV_per_atom": 101}, "structure": {"cell": {"a": 3.976, "c": 21.409}, "sites": [["Co", "3a", 0, 0, 0], ["Pd", "3b", 0, 0, 0.5], ["Ge", "6c", 0, 0, 0.1122], ["Ge", "6c", 0, 0, 0.3731]], "relaxed_in": "r²SCAN", "before_relaxation": {"source": "a guess, made by putting other elements into a known structure and scaling its cell", "space_group": "R-3m", "cell": {"a": 4.096, "c": 20.085}, "sites": [["Co", "3a", 0, 0, 0], ["Pd", "3b", 0, 0, 0.5], ["Ge", "6c", 0, 0, 0.1231], ["Ge", "6c", 0, 0, 0.373]]}}, "notes_on_the_results": {"notes": ["DFT reaches this structure both by itself and after a learned potential has taken the relaxation's first steps. No distortion of lower symmetry was looked for, except any that an order of spins or orbitals brings, so the crystal may be unstable against one.", "The formation energy is relative to ferromagnetic fcc Co (lower in r²SCAN than its usual form), fcc Pd (ferromagnetic in r²SCAN, unlike the real metal; the moments lower that metal by about 10 meV per Pd atom) and diamond Ge.", "No lower state came from starting with parallel or opposed spins."]}, "run_times": {"relaxation_and_ground_state": ["The learned potential PET-OMat, first guess at the structure, which DFT may not use (6 atoms): 9 s on 4 vCPUs (AMD EPYC).", "r²SCAN single point, 8 runs: from 5 s (6 atoms, 392 k-points, light settings) to 20 s (12 atoms, 196 k-points, spin-polarised, light settings) on 4 vCPUs (AMD EPYC), summing to 82 s.", "r²SCAN single point, 2 runs (12 atoms, 196 k-points, spin-polarised, light settings): 12 to 15 s each on 16 vCPUs (AMD EPYC).", "r²SCAN relaxation, 4 runs (6 atoms): from 8 s (196 k-points, 5 steps) to 18 s (500 k-points, 9 steps) on 4 vCPUs (AMD EPYC), summing to 54 s.", "r²SCAN single point with band energies (6 atoms, 500 k-points, bands at 276 k-points): 19 s on 4 vCPUs (AMD EPYC).", "Together these used 18 vCPU-minutes."]}}